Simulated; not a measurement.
{"formula": "CaNi2Ga2", "space_group": "I4/mmm", "property": "plasma frequency and Fermi velocity", "method": {"name": "r²SCAN", "program": "The DFT code and BoltzTraP2 26.3.1", "known_error": "In our tests on 28 metals, its plasma frequencies missed the measured ones by 13% in the median and were mostly too high, most of all in the magnets Fe and FeSn, at 1.7 and 2.6 times the measured."}, "notes": ["BoltzTraP2 interpolated the bands from 315 irreducible k-points. The sums over the Fermi surface are at 300 K, without spin–orbit coupling. The plasma frequency is Drude's, unscreened. All electrons are taken to have one mean free path λ, which isn't calculated. Correlations that make electrons heavier are left out.", "These are the figures of the magnetic order that is given, and can change much with that order."], "caution": "The crystal's structure or ground state is in some doubt; see the notes after the results.", "structure": {"cell": {"a": 3.997, "c": 10.356}, "sites": [["Ca", "2a", 0, 0, 0], ["Ni", "4d", 0, 0.5, 0.25], ["Ga", "4e", 0, 0, 0.3709]], "relaxed_in": "r²SCAN", "starting_structure": "a calculated one from the Alexandria database"}, "values": {"plasma_frequency_eV": 4.8, "rms_fermi_velocity_1e5_m_per_s": 5.62, "resistivity_times_mean_free_path_1e-16_ohm_m2": 12.9, "lowest_plasma_frequency_eV": 4.76, "highest_plasma_frequency_eV": 4.88, "resistivity_times_mean_free_path_along_best_axis_1e-16_ohm_m2": 11.8, "resistivity_times_mean_free_path_along_worst_axis_1e-16_ohm_m2": 15.8}, "ground_state": {"method": "r²SCAN", "program": "dft", "energy_above_hull_meV_per_atom": 52, "magnetic_order": "antiferromagnetic", "kind_of_order_is_decided_in_this_method": false}, "notes_on_the_results": {"notes": ["The plasma frequency is 4.76 eV in the ab plane and 4.88 along c, with a root mean square of 4.80. On their own k-mesh, these sums have 0.46 states per eV and atom at the Fermi level.", "The resistivity times λ is 11.8 × 10⁻¹⁶ Ω m² in the ab plane and 15.8 along c, with a harmonic mean of 12.9.", "The remaining notes are on the crystal's structure and ground state.", "The magnetic order is undecided, since the lowest states are too close to rank with confidence. DFT often gives a metal weak moments that the real one lacks, so this one's may not be real."]}, "run_times": {"this_property": ["r²SCAN single point with band energies, 5 runs (10 atoms, 576 k-points, spin-polarised): from 15 s (bands at 56 k-points) to 76 s (bands at 320 k-points) on 16 vCPUs (Intel Xeon), summing to 2.9 min.", "BoltzTraP2, band interpolation and Boltzmann transport, 3 runs (10 atoms, 22 bands): from 9 s (56 irreducible k-points) to 10 s (315 irreducible k-points) on 4 vCPUs (Intel Xeon), summing to 28 s.", "Together these used 47 vCPU-minutes."]}}